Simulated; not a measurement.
{"material": "HfO2 with Ca on 3.12% of the cation sites and W on 3.12% of the cation sites, stress-free", "series": ["Fluorite oxides with 1 Ca on cation sites and 1 W on cation sites, in a cell of 32 formula units, stress-free: the host changes", "HfO2 with 1 X on cation sites and 1 W on cation sites, in a cell of 32 formula units, stress-free: the element X changes", "HfO2 with n Ca on cation sites and n W on cation sites, in a cell of 32 formula units, stress-free: the number n changes"], "method": "Plane-wave PAW DFT in our DFT code, with static nuclei, in a neutral periodic cell of 32 formula units, Hf30CaWO64. Structures were searched with the learned potential PET-MAD, which also proposed the steps, and relaxed on r²SCAN+rVV10's forces at the k-point (¼, ¼, ¼). Values in r²SCAN, PBEsol and LDA are each relaxed again in that functional, on its own lattice, and HSE06's are single points on the r²SCAN+rVV10 structures. Energies, gaps and charges are taken on four k-points that include Γ, after a search for lower electronic states, which also tries spin in the main method, and in the others if the gap is narrow. A gap is between the last filled and the first empty level there, a defect's included. The smooth cutoff is centred at 570 eV, or 510 eV in HSE06. The cell's edges are free and its angles held, but for the monoclinic phase's own. The polar phase's long axis is a, its polar and spacer layers alternate along b, and its polar axis is c. Space groups are those of the pure oxides. Each phase was tested for a plateau by relaxing its atoms further, towards 0.001 eV/Å, and then its cell if they moved, and any fall of over 0.5 meV per formula unit was kept. The cations are in one fixed quasi-random arrangement. Coordinations are Hoppe's effective ones, with their weighted bond lengths. The search for the tetragonal phase leans against forms in which Hf and Zr lose their eighth bond, and of two searches for a sevenfold phase, one that keeps it whole is preferred to one that half collapses. Two cells' levels are lined up by the mean electrostatic potential at their O atoms. There is no vibrational, surface or interface energy.", "known_errors": ["The checks against measurements give mean differences, for r²SCAN+rVV10 unless another method is named. Our marks were set beforehand. A value's is in brackets, and changes between compositions or stresses have to be within 50% of their size, with 80% going the right way.", "The polar phase's lattice constants, against measured ones of HfO2 with Ce, Y or Zr and of ZrO2: 0.6% off on 16 values (mark 1%). This met our marks.", "The HSE06 gap, against a film of Hf0.5Zr0.5O2: 6% too high on 1 value (mark 10%). This met our marks.", "The tetragonal phase's energy over the monoclinic's at 0 K, against the heats of that change in hot HfO2 and ZrO2: 28% too high on 2 values (mark 30%); the change is 98% off. This missed our marks.", "Whether the dopants with which one lab found a high remanent polarisation (Y, La, Sr, Ba, Nd, Sm and Er) favour polar over monoclinic HfO2, at 6.25%, more than those with a low one (Al, Ga, In, Mg, Co and Ni): 42 of 42 pairs go the right way. This met our marks. The order within either group wasn't tested.", "Which way HfO2's phases move with more Y, Sr, Ba, Mg or Ce, against experiment: 5 of 6 go the right way. This met our marks. The wrong one is Mg's.", "Other dopants weren't checked, nor the effects of vacancies or strain.", "VASP's r²SCAN+rVV10 differs by 6% on 23 energies (of 36 meV per formula unit on average).", "In undoped crystals, on 33 energies (of 47 meV per formula unit on average), the differences from the RPA are 6% for r²SCAN+rVV10, 33% for r²SCAN, 13% for PBEsol, 35% for LDA and 50% for HSE06.", "A doped cell's stress-free phases are searched twice, the second time harder. So a lower form may remain.", "Another quasi-random arrangement of the dopants changed 84 energies between phases by 24% on average, and 28 meV per formula unit at most."], "doubts": ["Some of these results are doubtful; see the notes after them."], "energy_over_the_polar_phase_meV_per_formula_unit": {"monoclinic (P2₁/c)": {"r²SCAN+rVV10": -38.6, "r²SCAN": -54.8, "PBEsol": -55.0, "LDA": -44.6, "HSE06": -61.9, "methods_agree_on_the_sign": "yes"}, "antipolar orthorhombic (Pbca)": {"methods_agree_on_the_sign": "yes"}, "tetragonal (P4₂/nmc)": {"r²SCAN+rVV10": 55.5, "PBEsol": 51.7, "LDA": 47.3, "HSE06": 50.0, "methods_agree_on_the_sign": "yes among these, but there is no value in r²SCAN"}, "non-polar orthorhombic (Pbcn)": {"r²SCAN+rVV10": 54.9, "PBEsol": 51.1, "HSE06": -14.8, "methods_agree_on_the_sign": "no among these, but there is no value in LDA"}}, "lowest_of_these": {"r²SCAN+rVV10": "monoclinic", "r²SCAN": "monoclinic", "PBEsol": "monoclinic", "LDA": "monoclinic", "HSE06": "monoclinic"}, "r²SCAN+rVV10_over_the_polar_phase_in_two_other_quasi_random_arrangements_searched_once_meV_per_formula_unit": [{"monoclinic": -41.5, "antipolar": -21.8, "tetragonal": 43.0, "Pbcn": 45.8}, {"monoclinic": -41.7, "antipolar": -17.3, "Pbcn": 48.1}], "changes": {"from": "HfO2, stress-free", "the monoclinic (P2₁/c) phase's energy over the polar phase's, in meV per formula unit": {"LDA": 5.0, "methods_agree_on_the_sign": "yes"}, "the antipolar orthorhombic (Pbca) phase's energy over the polar phase's, in meV per formula unit": {"r²SCAN+rVV10": -0.6, "r²SCAN": 0.0, "PBEsol": -0.7, "HSE06": 0.4, "methods_agree_on_the_sign": "too close to tell"}, "the tetragonal (P4₂/nmc) phase's energy over the polar phase's, in meV per formula unit": {"methods_agree_on_the_sign": "yes among these, but there is no value in r²SCAN"}, "the non-polar orthorhombic (Pbcn) phase's energy over the polar phase's, in meV per formula unit": {"methods_agree_on_the_sign": "yes among these, but there is no value in LDA"}, "the polar phase's gap, in eV": {"r²SCAN+rVV10": -2.2, "r²SCAN": -2.17, "PBEsol": -1.95, "LDA": -1.97, "HSE06": -2.32, "methods_agree_on_the_sign": "yes"}, "the polar phase's last filled and first empty levels, in eV": {"HSE06": [0.12, -2.21]}}, "phases": {"polar orthorhombic (Pca2₁)": {"search": "PET-MAD relaxed 51 starts, of which 51 kept this phase, and r²SCAN+rVV10 refined 2.", "r²SCAN+rVV10": {"a_b_c_A": [5.236, 5.022, 5.051], "volume_per_cation_site_A3": 33.21, "by_element": {"Ca": {"coordination": 6.8, "bond_A": 2.291, "bader_charge_e": 1.58}, "Hf": {"coordination": 6.7, "bond_A": 2.129, "bader_charge_e": 2.73}, "W": {"coordination": 6.3, "bond_A": 1.974, "bader_charge_e": 3.14}, "O": {"coordination": 3.3, "bond_A": 2.122, "bader_charge_e": -1.35}}, "mean_anion_shifts_from_fluorite_A": {"tetragonal_along_a": 0.353, "polar_along_c": 0.284, "antipolar_along_c": 0.285}, "rms_shift_from_the_pure_phase_A": 0.08}, "r²SCAN": {"a_b_c_A": [5.254, 5.035, 5.067]}, "PBEsol": {"a_b_c_A": [5.233, 5.022, 5.049]}, "LDA": {"a_b_c_A": [5.185, 4.982, 5.004]}, "gap_eV": {"r²SCAN+rVV10": 2.78, "r²SCAN": 2.81, "PBEsol": 2.43, "LDA": 2.4, "HSE06": 3.82}}, "monoclinic (P2₁/c)": {"search": "PET-MAD relaxed 51 starts, of which 51 kept this phase, and r²SCAN+rVV10 refined 2.", "r²SCAN+rVV10": {"a_b_c_A": [5.255, 5.094, 5.188], "angles_deg": [90.0, 90.0, 99.2], "volume_per_cation_site_A3": 34.27, "by_element": {"Ca": {"coordination": 6.7, "bond_A": 2.279, "bader_charge_e": 1.57}, "Hf": {"coordination": 6.7, "bond_A": 2.124, "bader_charge_e": 2.72}, "W": {"coordination": 6.3, "bond_A": 1.973, "bader_charge_e": 3.13}, "O": {"coordination": 3.4, "bond_A": 2.121, "bader_charge_e": -1.35}}}, "r²SCAN": {"a_b_c_A": [5.295, 5.119, 5.185], "angles_deg": [90.0, 90.0, 99.4]}, "PBEsol": {"a_b_c_A": [5.269, 5.102, 5.18], "angles_deg": [90.0, 90.0, 99.6]}, "LDA": {"a_b_c_A": [5.21, 5.053, 5.144], "angles_deg": [90.0, 90.0, 99.5]}, "gap_eV": {"r²SCAN+rVV10": 2.67, "r²SCAN": 2.64, "PBEsol": 2.3, "LDA": 2.3, "HSE06": 3.69}, "last_filled_and_first_empty_levels'_shifts_from_the_polar_phase_eV": {"HSE06": [0.0, -0.13]}}, "antipolar orthorhombic (Pbca)": {"search": "PET-MAD relaxed 51 starts, of which 51 kept this phase, and r²SCAN+rVV10 refined 2.", "r²SCAN+rVV10": {"a_b_c_A": [5.22, 4.995, 5.053], "volume_per_cation_site_A3": 32.94, "by_element": {"Ca": {"coordination": 6.8, "bond_A": 2.296, "bader_charge_e": 1.58}, "Hf": {"coordination": 6.8, "bond_A": 2.132, "bader_charge_e": 2.73}, "W": {"coordination": 6.6, "bond_A": 1.982, "bader_charge_e": 3.14}, "O": {"coordination": 3.4, "bond_A": 2.124, "bader_charge_e": -1.35}}}, "r²SCAN": {"a_b_c_A": [5.23, 5.011, 5.069]}, "PBEsol": {"a_b_c_A": [5.219, 4.995, 5.052]}, "LDA": {"a_b_c_A": [5.177, 4.952, 5.006]}, "gap_eV": {"r²SCAN+rVV10": 2.84, "r²SCAN": 2.85, "PBEsol": 2.49, "LDA": 2.48, "HSE06": 3.89}, "last_filled_and_first_empty_levels'_shifts_from_the_polar_phase_eV": {"HSE06": [-0.12, -0.04]}}, "tetragonal (P4₂/nmc)": {"search": "PET-MAD relaxed 43 starts, of which 11 kept this phase, and r²SCAN+rVV10 refined 3.", "r²SCAN+rVV10": {"a_b_c_A": [5.178, 5.061, 5.062], "volume_per_cation_site_A3": 33.17, "by_element": {"Ca": {"coordination": 7.6, "bond_A": 2.338, "bader_charge_e": 1.59}, "Hf": {"coordination": 6.6, "bond_A": 2.135, "bader_charge_e": 2.74}, "W": {"coordination": 4.4, "bond_A": 1.847, "bader_charge_e": 3.1}, "O": {"coordination": 3.2, "bond_A": 2.122, "bader_charge_e": -1.36}}, "rms_shift_from_the_pure_phase_A": 0.21, "share_of_Hf_and_Zr_with_eight_bonds_of_those_that_vacancies_allow": 0.7}, "PBEsol": {"a_b_c_A": [5.169, 5.059, 5.063]}, "LDA": {"a_b_c_A": [5.109, 5.017, 5.022]}, "gap_eV": {"r²SCAN+rVV10": 3.09, "PBEsol": 2.72, "LDA": 2.74, "HSE06": 4.14}, "last_filled_and_first_empty_levels'_shifts_from_the_polar_phase_eV": {"HSE06": [-0.14, 0.18]}}, "non-polar orthorhombic (Pbcn)": {"search": "PET-MAD relaxed 51 starts, of which 51 kept this phase, and r²SCAN+rVV10 refined 2.", "r²SCAN+rVV10": {"a_b_c_A": [5.719, 4.904, 5.209], "volume_per_cation_site_A3": 36.53, "by_element": {"Ca": {"coordination": 5.9, "bond_A": 2.265, "bader_charge_e": 1.59}, "Hf": {"bond_A": 2.078, "bader_charge_e": 2.74}, "W": {"bond_A": 1.915, "bader_charge_e": 3.17}, "O": {"coordination": 2.8, "bond_A": 2.071, "bader_charge_e": -1.36}}}, "r²SCAN": {"a_b_c_A": [5.75, 4.906, 5.229]}, "PBEsol": {"a_b_c_A": [5.723, 4.906, 5.207]}, "gap_eV": {"r²SCAN+rVV10": 3.42, "r²SCAN": 3.42, "PBEsol": 3.07, "HSE06": 4.47}, "last_filled_and_first_empty_levels'_shifts_from_the_polar_phase_eV": {"HSE06": [-0.36, 0.29]}}}, "r²SCAN+rVV10_structure_of_the_polar_phase": {"cell_A": [[10.472, 0.0, 0.0], [0.0, 10.045, 0.0], [0.0, 0.0, 10.102]], "fractional_positions": {"Ca": "0.0127 0.0074 0.0010", "Hf": "0.0180 0.0088 0.4991; 0.9826 0.2395 0.2495; 0.9855 0.2384 0.7510; 0.0146 0.5089 0.9991; 0.0143 0.5094 0.5013; 0.9805 0.7459 0.2534; 0.9824 0.7426 0.7516; 0.2321 0.0118 0.2488; 0.2327 0.0073 0.7494; 0.2617 0.2371 0.9923; 0.2670 0.2398 0.5004; 0.2339 0.5079 0.7516; 0.2690 0.7453 0.9964; 0.2653 0.7434 0.5028; 0.5156 0.0097 0.0006; 0.5171 0.0061 0.5002; 0.4884 0.2400 0.2533; 0.4841 0.2393 0.7504; 0.5173 0.5073 0.9987; 0.5177 0.5049 0.5023; 0.4836 0.7436 0.2478; 0.4859 0.7401 0.7490; 0.7351 0.0113 0.2481; 0.7349 0.0094 0.7515; 0.7671 0.2407 0.0008; 0.7690 0.2410 0.5020; 0.7326 0.5111 0.2502; 0.7349 0.5072 0.7497; 0.7684 0.7414 0.9973; 0.7646 0.7420 0.5015", "W": "0.2315 0.5114 0.2490", "O": "0.1368 0.1591 0.1313; 0.1184 0.1471 0.3761; 0.1328 0.1435 0.6217; 0.1288 0.1551 0.8666; 0.0723 0.4215 0.1933; 0.1898 0.4156 0.4185; 0.0690 0.4084 0.6767; 0.1846 0.4135 0.9348; 0.1440 0.6388 0.1313; 0.1170 0.6415 0.3721; 0.1350 0.6426 0.6245; 0.1167 0.6435 0.8772; 0.0721 0.9079 0.1988; 0.1886 0.9133 0.4356; 0.0666 0.9089 0.6785; 0.1924 0.9053 0.9211; 0.3818 0.1167 0.1251; 0.3682 0.1049 0.3751; 0.3836 0.1060 0.6235; 0.3702 0.1009 0.8741; 0.3112 0.3603 0.1930; 0.4353 0.3377 0.4328; 0.3162 0.3397 0.6801; 0.4308 0.3396 0.9317; 0.3775 0.5983 0.1298; 0.3550 0.6005 0.3680; 0.3845 0.6039 0.6220; 0.3691 0.6050 0.8743; 0.3200 0.8434 0.1761; 0.4351 0.8344 0.4301; 0.3193 0.8380 0.6795; 0.4401 0.8352 0.9330; 0.6306 0.1473 0.1256; 0.6181 0.1450 0.3753; 0.6341 0.1441 0.6250; 0.6141 0.1449 0.8761; 0.5645 0.4094 0.1804; 0.6849 0.4090 0.4299; 0.5669 0.4086 0.6804; 0.6817 0.4093 0.9303; 0.6300 0.6452 0.1252; 0.6111 0.6428 0.3757; 0.6339 0.6429 0.6251; 0.6193 0.6443 0.8742; 0.5653 0.9133 0.1832; 0.6845 0.9107 0.4306; 0.5658 0.9100 0.6799; 0.6838 0.9132 0.9331; 0.8736 0.1133 0.1317; 0.8692 0.1054 0.3764; 0.8849 0.1036 0.6241; 0.8591 0.1164 0.8684; 0.8217 0.3491 0.1792; 0.9370 0.3396 0.4316; 0.8187 0.3406 0.6789; 0.9383 0.3384 0.9346; 0.8859 0.6088 0.1250; 0.8638 0.6053 0.3761; 0.8836 0.6050 0.6247; 0.8677 0.5940 0.8748; 0.8156 0.8410 0.1804; 0.9346 0.8367 0.4340; 0.8142 0.8390 0.6795; 0.9271 0.8263 0.9230"}}, "notes_on_the_results": {"doubts": ["In r²SCAN, the tetragonal phase relaxed to a structure nearer to the polar phase. It ended 0.08 Å rms from the pure polar phase, with 0 atoms over 0.7 Å from its sites, and 3% of the way to another variant of it.", "In LDA, the Pbcn phase relaxed to a structure nearer to the polar phase. It ended 0.07 Å rms from the pure polar phase, with 0 atoms over 0.7 Å from its sites, and 2% of the way to another variant of it."]}, "run_times": ["one phase's search with PET-MAD, and its r²SCAN+rVV10 relaxations in our DFT code, 20 runs (96 atoms): 119 to 965 s each on 8 vCPUs (AMD EPYC, AMD EPYC 9755, Intel Xeon, Intel Xeon 6975P-C).", "tighter r²SCAN+rVV10 relaxations of the phases in our DFT code, 14 runs (96 atoms): 61 to 112 s each on 8 vCPUs (AMD EPYC 9755, Intel Xeon 6975P-C).", "r²SCAN+rVV10 single points in our DFT code, with a search for lower electronic states and Bader charges (96 atoms): 2,331 s on 8 vCPUs (AMD EPYC 9755).", "the phases, bands and saddle relaxed again in r²SCAN, in our DFT code, with steps from PET-MAD (96 atoms): 2,816 s on 8 vCPUs (AMD EPYC 9755).", "tighter r²SCAN relaxations of the phases in our DFT code (96 atoms): 276 s on 8 vCPUs (AMD EPYC 9755).", "r²SCAN single points in our DFT code, with a search for lower electronic states (96 atoms): 1,051 s on 8 vCPUs (AMD EPYC 9755).", "the phases, bands and saddle relaxed again in PBEsol, in our DFT code, with steps from PET-MAD (96 atoms): 1,536 s on 8 vCPUs (AMD EPYC 9755).", "tighter PBEsol relaxations of the phases in our DFT code (96 atoms): 351 s on 8 vCPUs (AMD EPYC 9755).", "PBEsol single points in our DFT code, with a search for lower electronic states (96 atoms): 308 s on 8 vCPUs (AMD EPYC 9755).", "the phases, bands and saddle relaxed again in LDA, in our DFT code, with steps from PET-MAD (96 atoms): 2,527 s on 8 vCPUs (AMD EPYC 9755).", "tighter LDA relaxations of the phases in our DFT code (96 atoms): 233 s on 8 vCPUs (AMD EPYC 9755).", "LDA single points in our DFT code, with a search for lower electronic states (96 atoms): 194 s on 8 vCPUs (AMD EPYC 9755).", "HSE06 single points in our DFT code, with a search for lower electronic states, 2 runs (96 atoms): 82 to 97 s each on one H100.", "r²SCAN+rVV10 single points in our DFT code, with a search for lower electronic states, 3 runs (96 atoms): 261 to 385 s each on 8 vCPUs (AMD EPYC 9755)."]}